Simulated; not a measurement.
{"title": "Selective deposition: binding and first reactions of H₂ [hydrogen] on Mo(110), with half a layer of O in threefold hollows (2×1)", "notation": "A star marks what is bound to the surface.", "series": [{"series": "Selective deposition: H₂ [hydrogen] on each surface", "what_changes": "the surface"}, {"series": "Selective deposition: each co-reactant on Mo(110), with half a layer of O in threefold hollows (2×1)", "what_changes": "the co-reactant"}], "method": {"slab": "The slab was cut from the bulk crystal, with 4 atomic layers. The lowest 2 are held at the bulk's places. For this record DFT relaxed all but the 32 held atoms of the slab's 72 (Mo₆₄O₈), in a periodic cell of 10.89 by 10.89 Å at 109° (1.12 nm²) that is 22.5 Å high.", "dft": "Plane-wave PAW DFT, with a cutoff of 540 eV (around which the plane waves fade out), a 3×3 mesh of k-points centred on Γ, Gaussian smearing of 0.2 eV and a dipole correction. Each gas is one molecule in a box, at the same cutoff. Structures were converged on r²SCAN+rVV10's own forces, to 0.03 eV/Å unless a doubt says otherwise, by our optimiser, in which a learned potential only chooses the next point. Each energy is then a single point with a search for lower electronic states, magnetic ones included. The values in optB88-vdW, rev-vdW-DF2 and RPBE are such single points on r²SCAN+rVV10's structures, and not those methods' own minima or saddles. RPBE has no dispersion term, so can put a state that dispersion binds, as it does a large adsorbed molecule, far too high.", "search_for_poses": "Poses of the whole molecule were proposed by the learned potential PET-MAD-S 1.6.0 and another learned potential, from 208 starts and by brief heating. DFT relaxed 6 of the lowest. The bound state is the lowest that stayed whole, of those and of the reactions' own starts, and a lower one may exist.", "search_for_reactions": "The sorts of reaction were chosen by rule, from the molecule's groups and the face's sites. Each was searched with the potential PET-MAD (PET-MAD-S 1.6, learned from r²SCAN without spin), with D3(BJ) added, from many docked starts at a few sites of each kind and from the lowest poses, by climbing from half-made bonds and by driving them. DFT followed the likeliest paths of the likeliest sorts, going by their tops and by how firmly their products are held. A product is its own path's, and a lower one may lie at another site. A saddle has a negative curvature in DFT, and was followed down on both sides. No barrier was searched for between the gas, the bound state and a path's own start. A lower path, or another reaction altogether, may exist.", "warnings": "The optimiser's points go through the program's interface for dynamics, which can warn of a trajectory's energy whenever the search jumps to an unrelated structure. A real change of electronic state at a given structure shows against its single point, and is then listed as a doubt.", "states": "All of these are r²SCAN+rVV10's, unless a key names another method. An atom's number is its place in the cell, and a bonded neighbour is any atom within about 1.3 times the sum of the covalent radii, which at a saddle can be a mere contact. Energies count from the surface before the step, with any arriving gas far away. An imaginary wavenumber is from DFT's curvature along a direction that the optimiser's model gave, so its size is a lower limit. Where a molecule has no bound empty level, its LUMO is a state of its box. A d band's centre is taken from 10 eV below the Fermi level to 5 eV above. The dipole is the whole cell's, and is positive where its positive end is on top. Lists of vibrations hold the other atoms still, and so can give a smaller imaginary one. Positions are those of the molecule and the atoms that hold it, with the vacuum along +z."}, "known_errors": ["This method's transition states missed our check against measurements: r²SCAN+rVV10 put 18 of 19, mostly of small molecules on silicon and metals, lower against the gas than experiments do, and was off by 0.38 eV on average (76% of their mean size, or 3.7 decades in a rate at 250 °C), and rev-vdW-DF2 by 0.30 eV (59%). A second check judged r²SCAN+rVV10's mean errors by pass marks that we fixed beforehand. Its measurements are mostly of small molecules, and its desorptions mostly of weakly bound ones, near 200 K. The 55 free-energy barriers to desorption from metals were 22% off, mostly too high, which passes, but is no better than guessing one value for all (rev-vdW-DF2 was 30% off, mostly too low, and misses). Without Au and Ag r²SCAN+rVV10's error is 32%, which would miss. The 31 on bare oxides and graphite were 18% off, which passes (rev-vdW-DF2 was 29% off, and misses). The 20 prefactors of desorption were 1.5 decades off, mostly too high, which only just passes, but is no better than guessing one value for all. The 16 free-energy barriers to a first reaction on metals were 26% off, mostly too low, which misses (rev-vdW-DF2 was 26% off, mostly too low, and misses). The 14 free-energy barriers to a layer's decomposition on metals were 51% off, mostly too high, which misses, and is no better than guessing one value for all (rev-vdW-DF2 was 50% off, and misses). The worst was four times too high, in a perfect layer that left its fragments no free site, and 3 more layers gave no value. The 10 chances that a precursor reacts at a collision were 4.2 decades off, too high in 8, which misses, and is no better than guessing one value for all (rev-vdW-DF2 was 4.0 decades off, too high in 8, and misses). About half of those references are our estimates from the dose that saturates a face, whereas the calculation is for its best site. The 12 chances that H₂ or CH₄ reacts at a collision with a metal were 1.6 decades off, too high in 12, which passes (rev-vdW-DF2 was 1.0 decades off, too high in 10, and passes). The 43 full layers' densities were 27% off, which misses. On metals the outcome was right for 42 of 43 molecules that react on heating, and 18 of 27 that leave whole, which misses. Another 5 of its slowest cases hadn't ended. No rate was checked for a precursor of Mo, Ru or Hf, on a native oxide, or for any precursor on a layer.", "In r²SCAN+rVV10, 39 bound states moved by 0.02 eV on average (1% of the binding), and by 0.2 eV at most. The tops of 34 fastest reactions moved by 0.11 eV (11% of the barrier): four were lower by 0.1 to 0.5 eV, and three were higher, the worst by 0.8 and 1.2 eV. Once a slower reaction's top fell by 0.5 eV, which made it the fastest. Both searches share their potentials and their rules for sites, so they can miss the same path.", "Outside the rates, energies are electronic ones, extrapolated to no smearing, with no zero-point, thermal or entropy terms and no spin–orbit coupling. They hold for this slab and coverage, and the slab's size wasn't varied for this case.", "The face is one ideal slab, without steps, defects or impurities other than any that its description names, and it carries one such molecule in each cell.", "These are calculated steps on ideal slabs, and no forecast of whether or where a film grows, even where the methods agree. A rule that we built on such steps called 22 of 50 published cases of selective deposition rightly (44%), where always saying “no selectivity” gets 25."], "doubts": ["The pattern of O is borrowed from W(110)."], "binding": {"value": {"quantity": "adsorption energy, which is negative where it binds. With its sign turned it's the barrier to desorption, if none lies in the way of adsorption", "eV": {"r²SCAN+rVV10": -0.11, "optB88-vdW": 0.02, "rev-vdW-DF2": -0.03, "RPBE": 0.23}, "agreement": "The slab's 3 methods with dispersion lie on both sides of zero, and span 0.13 eV, or 118% of r²SCAN+rVV10's value. RPBE, without dispersion, has the opposite sign to r²SCAN+rVV10."}, "relaxed_poses_above_the_lowest_in_r²SCAN+rVV10_eV": "0.00, 0.00, 0.00, 0.04, 0.04, 0.04. These are the relaxations' own energies, before any search for a lower magnetic state.", "held_by": "2 bonds between its H and the face's Mo", "shortest_distances_Å": {"its H to the face's Mo": 1.92}, "its_most_stretched_bond": "H–H, by 14%", "states": {"the surface alone": {"bonded_neighbours_Å": {"Mo57": "O69 2.02, 10 Mo at 2.60 to 3.18"}, "bader_charges_e": {"Mo57": 0.37}, "work_function_eV": 5.17, "d_band_centres_from_the_fermi_level_eV": {"Mo57": -0.53}, "dipole_e_Å": -0.25}, "the free molecule": {"bonded_neighbours_Å": {"H73": "H74 0.74", "H74": "H73 0.74"}, "bader_charges_e": {"H73": 0.0, "H74": 0.0}, "homo_lumo_gap_eV": {"r²SCAN+rVV10": 10.91}}, "the bound molecule": {"bonded_neighbours_Å": {"Mo57": "H74 1.92, H73 1.93, O69 2.10, 10 Mo at 2.59 to 3.25", "H73": "H74 0.85, Mo57 1.93", "H74": "H73 0.85, Mo57 1.92"}, "bader_charges_e": {"Mo57": 0.46, "H73": -0.04, "H74": -0.07, "sum over the atoms from the gas": -0.11}, "work_function_eV": 5.08, "dipole_e_Å": -0.2}}, "vibrations": {"method": "r²SCAN+rVV10, harmonic, with imaginary wavenumbers written as negative", "moving_atoms": "H2", "zero_point_energy_less_the_reactants_eV": 0.11, "wavenumbers_per_cm": [2768, 1444, 740, 570, 417, 278]}, "positions_Å": "Mo57 8.91 5.15 12.74; H73 8.68 4.37 14.49; H74 8.21 5.08 14.52"}, "reactions": [{"sort": "scission of its H–H bond on the face's metal atoms", "equation": "H₂ → H* + H*, on the face's metal atoms", "reacting_bonds": {"where_the_path's_search_began": "over one Mo atom", "bonds_to_break": ["H73–H74"], "pairs_that_the_search_drew_together": ["H74–Mo57", "H73–Mo57"]}, "outcome": "One saddle was found on the path.", "values": [{"quantity": "barrier, from the bound molecule to the highest saddle", "eV": {"r²SCAN+rVV10": 0.01, "optB88-vdW": 0.07, "rev-vdW-DF2": 0.04, "RPBE": 0.05}, "agreement": "The slab's 3 methods with dispersion span 0.06 eV."}, {"quantity": "energy of the highest saddle, from the reactants apart", "eV": {"r²SCAN+rVV10": -0.1, "optB88-vdW": 0.09, "rev-vdW-DF2": 0.01, "RPBE": 0.27}, "agreement": "The slab's 3 methods with dispersion disagree on the sign, and span 0.19 eV, about a value near zero. RPBE, without dispersion, has the opposite sign to r²SCAN+rVV10."}, {"quantity": "reaction energy with all the products on the surface, from the reactants apart", "eV": {"r²SCAN+rVV10": -0.94, "optB88-vdW": -0.67, "rev-vdW-DF2": -0.77, "RPBE": -0.47}, "agreement": "The slab's 3 methods with dispersion agree on the sign, and span 0.27 eV, or 29% of r²SCAN+rVV10's value. RPBE, without dispersion, has the same sign as r²SCAN+rVV10."}], "notes": ["In the potential, 6 of the 34 paths that were found reached the product with no saddle."], "states": [{"state": "the path's start", "is": "a minimum", "energy_eV": -0.11, "lengths_Å": {"H73–H74": 0.85, "H74–Mo57": 1.92, "H73–Mo57": 1.93}, "bonded_neighbours_Å": {"Mo57": "H74 1.92, H73 1.93, O69 2.11, 10 Mo at 2.59 to 3.25", "H73": "H74 0.85, Mo57 1.93", "H74": "H73 0.85, Mo57 1.92"}, "bader_charges_e": {"Mo57": 0.46, "H73": -0.04, "H74": -0.07, "sum over the atoms from the gas": -0.11}, "work_function_eV": 5.08, "dipole_e_Å": -0.2}, {"state": "the saddle", "is": "a saddle", "energy_eV": -0.1, "lengths_Å": {"H73–H74": 1.01, "H74–Mo57": 1.81, "H73–Mo57": 1.84}, "imaginary_wavenumber_per_cm": 593, "bonded_neighbours_Å": {"Mo57": "H74 1.81, H73 1.84, O69 2.11, 10 Mo at 2.57 to 3.24", "H73": "Mo57 1.84", "H74": "Mo57 1.81"}, "bader_charges_e": {"Mo57": 0.52, "H73": -0.12, "H74": -0.15, "sum over the atoms from the gas": -0.27}, "work_function_eV": 5.17, "dipole_e_Å": -0.25}, {"state": "the path's end", "is": "a minimum", "energy_eV": -0.94, "lengths_Å": {"H73–H74": 2.74, "H74–Mo57": 1.86, "H73–Mo57": 2.06}, "bonded_neighbours_Å": {"Mo57": "H74 1.86, H73 2.06, O69 2.06, 10 Mo at 2.65 to 3.22", "H73": "Mo60 1.87, Mo56 2.04, Mo57 2.06", "H74": "Mo57 1.86, Mo53 2.05, Mo58 2.07"}, "bader_charges_e": {"Mo57": 0.66, "H73": -0.42, "H74": -0.42, "sum over the atoms from the gas": -0.85}, "work_function_eV": 5.27, "dipole_e_Å": -0.31, "other_bonds_since_the_reactants": "Mo53–H74, Mo56–H73, Mo58–H74 and Mo60–H73 formed"}], "vibrations_at_its_top": {"method": "r²SCAN+rVV10, harmonic, with imaginary wavenumbers written as negative", "moving_atoms": "H2", "zero_point_energy_less_the_reactants_eV": 0.04, "wavenumbers_per_cm": [1737, 1656, 736, 633, 387, -590]}, "positions_Å": {"the saddle": "Mo57 8.91 5.14 12.73; H73 8.70 4.13 14.25; H74 8.13 4.95 14.35", "the path's end": "Mo53 6.32 5.12 12.68; Mo56 7.25 2.54 12.70; Mo57 8.96 5.23 12.67; Mo58 8.04 7.80 12.64; Mo60 9.89 2.64 12.66; H73 8.68 3.52 13.78; H74 7.75 6.09 13.78"}}, {"sort": "scission of its H–H bond at the face's O", "equation": "H₂ → H* + H*, with one H going to the face's O", "reacting_bonds": {"where_the_path's_search_began": "with the molecule's H brought to an O atom bonded to three Mo, and its H to a Mo atom bonded to ten Mo and one O", "bonds_to_form": ["H73–O65"], "bonds_to_break": ["H74–H73"], "pairs_that_the_search_drew_together": ["H74–Mo49"]}, "outcome": "One saddle was found on the path.", "values": [{"quantity": "barrier, from the bound molecule to the highest saddle", "eV": {"r²SCAN+rVV10": 0.69, "optB88-vdW": 0.7, "rev-vdW-DF2": 0.67, "RPBE": 0.66}, "agreement": "The slab's 3 methods with dispersion span 0.03 eV, or 4% of r²SCAN+rVV10's value."}, {"quantity": "energy of the highest saddle, from the reactants apart", "eV": {"r²SCAN+rVV10": 0.58, "optB88-vdW": 0.71, "rev-vdW-DF2": 0.64, "RPBE": 0.88}, "agreement": "The slab's 3 methods with dispersion agree on the sign, and span 0.13 eV, or 22% of r²SCAN+rVV10's value. RPBE, without dispersion, has the same sign as r²SCAN+rVV10."}, {"quantity": "reaction energy with all the products on the surface, from the reactants apart", "eV": {"r²SCAN+rVV10": -0.32, "optB88-vdW": -0.1, "rev-vdW-DF2": -0.17, "RPBE": 0.1}, "agreement": "The slab's 3 methods with dispersion agree on the sign, and span 0.22 eV, or 69% of r²SCAN+rVV10's value. RPBE, without dispersion, has the opposite sign to r²SCAN+rVV10."}], "states": [{"state": "the saddle", "is": "a saddle", "energy_eV": 0.58, "lengths_Å": {"H73–O65": 1.24, "H74–H73": 1.05, "H74–Mo49": 1.86}, "angles_deg": {"H74–H73–O65": 158}, "imaginary_wavenumber_per_cm": 1285, "bonded_neighbours_Å": {"Mo49": "H74 1.86, H73 1.98, O65 2.33, 10 Mo at 2.59 to 3.20", "O65": "H73 1.24, Mo53 2.04, Mo54 2.06, Mo49 2.33", "H73": "O65 1.24, Mo49 1.98", "H74": "Mo49 1.86"}, "bader_charges_e": {"Mo49": 0.33, "O65": -1.1, "H73": 0.39, "H74": -0.34, "sum over the atoms from the gas": 0.05}, "work_function_eV": 5.11, "dipole_e_Å": -0.21}, {"state": "the path's end", "is": "a minimum", "energy_eV": -0.32, "lengths_Å": {"H73–O65": 0.96, "H74–H73": 2.95, "H74–Mo49": 1.86}, "bonded_neighbours_Å": {"Mo49": "H74 1.86, O65 2.22, 10 Mo at 2.60 to 3.20", "O65": "H73 0.96, Mo53 2.10, Mo54 2.19, Mo49 2.22", "H73": "O65 0.96", "H74": "Mo49 1.86, Mo61 2.07, Mo50 2.08"}, "bader_charges_e": {"Mo49": 0.39, "O65": -1.23, "H73": 0.62, "H74": -0.44, "sum over the atoms from the gas": 0.18}, "work_function_eV": 4.72, "dipole_e_Å": 0.03, "other_bonds_since_the_reactants": "Mo50–H74 and Mo61–H74 formed"}]}], "rates": {"about": "Rates are by transition-state theory, from each named method's energies on r²SCAN+rVV10's structures, with a value for each temperature. The spread is the range of the methods' logarithms. rev-vdW-DF2 and optB88-vdW are close kin, so their agreement shows little. Gases are ideal, with their translation, rigid rotation, symmetry number and spin. Calculated vibrations are r²SCAN+rVV10's harmonic ones, of the whole molecule and of the surface's light atoms that it engages. A small imaginary one counts as real, and any under 50 cm⁻¹ is raised to that. Estimated vibrations come from a rule of ours, which turns a gas's rigid motions into soft vibrations and is fitted to calculated ones, so their prefactors are only typical ones. On 919 calculated states, most of them outside that fit, it misses the free energy's thermal part by 12% on average (about 13-fold in a rate at 280 °C), and by far more with bulky ligands, so it's shifted to match a like calculated state where there is one. Every site is taken to cover 0.2 nm², to match the calculated one, to ignore its neighbours and to trap each molecule that strikes it while it's empty. Desorption follows from that by detailed balance. “At once” marks a constant over kT/h, about 10¹³ s⁻¹, where this theory fails and no spread is given. A reaction's rate is how fast an unreacted site is converted for good, if that were its only reaction. A product can fall back until its by-product leaves, or until a further step uses it up, which is assumed to take a second. Only the time that a site spends unreacted is counted, so a rate can exceed that step's. An H atom that splits off an arriving molecule on a metal is assumed not to return. The rate includes the wait for a molecule, so it can't exceed the collisions, and methods that all reach that limit may still differ on the barrier. Tunnelling, other conformers and a weakly bound molecule's free gliding are left out, so the spread isn't the whole error. These are single steps on an ideal face, and not rates of growth.", "celsius": [150, 250, 350, 450], "gas_pressure_Pa": 10, "log10_collisions_with_a_site_per_second": [5.3, 5.2, 5.2, 5.1], "the_whole_molecule": {"vibrations": "calculated", "entropy_of_adsorption_J_per_mol_K_at_250_C_and_1_bar": -119, "desorption": {"log10_rate_constant_per_second": {"r²SCAN+rVV10": ["at once", "at once", "at once", "at once"], "rev-vdW-DF2": ["at once", "at once", "at once", "at once"], "optB88-vdW": ["at once", "at once", "at once", "at once"]}}, "log10_share_of_sites_taken_if_it_did_not_react": {"r²SCAN+rVV10": [-9.4, -9.5, -9.6, -9.7], "rev-vdW-DF2": [-10.3, -10.3, -10.3, -10.2], "optB88-vdW": [-10.9, -10.8, -10.7, -10.6], "spread": [1.5, 1.3, 1.1, 0.9]}}, "reactions": [{"equation": "H₂ → H* + H*, on the face's metal atoms", "note": "By r²SCAN+rVV10 at 150 °C its H could return within a second, so its rate holds only if that H is carried off.", "vibrations": "calculated", "over_its_transition_state_from_the_bound_molecule": {"log10_rate_constant_per_second": {"r²SCAN+rVV10": ["at once", "at once", "at once", 13.2], "rev-vdW-DF2": ["at once", 13.0, 13.0, 13.0], "optB88-vdW": [12.6, 12.7, 12.7, 12.7], "spread": [null, null, null, 0.5]}}, "log10_reverse_rate_constant_per_second": {"r²SCAN+rVV10": [3.3, 5.3, 6.6, 7.6], "rev-vdW-DF2": [4.1, 5.9, 7.1, 8.0], "optB88-vdW": [4.4, 6.1, 7.3, 8.2], "spread": [1.1, 0.8, 0.7, 0.6]}, "log10_chance_that_a_colliding_molecule_reacts_before_it_leaves": {"r²SCAN+rVV10": [-1.3, -1.5, -1.6, -1.7], "rev-vdW-DF2": [-2.5, -2.5, -2.5, -2.4], "optB88-vdW": [-3.5, -3.3, -3.1, -3.0], "spread": [2.2, 1.8, 1.5, 1.3]}, "log10_rate_per_site_per_second_if_it_were_the_only_reaction": {"r²SCAN+rVV10": [4.0, 3.7, 3.6, 3.5], "rev-vdW-DF2": [2.7, 2.7, 2.7, 2.7], "optB88-vdW": [1.7, 1.9, 2.0, 2.1], "spread": [2.3, 1.8, 1.6, 1.4]}}, {"equation": "H₂ → H* + H*, with one H going to the face's O", "note": "By r²SCAN+rVV10 at 150 °C its product mostly falls back, so its rate rests on the assumed further step, and would be higher if that is quicker.", "vibrations": "calculated and estimated", "over_its_transition_state_from_the_bound_molecule": {"log10_prefactor_per_second_at_250_C": 12.9, "log10_rate_constant_per_second": {"r²SCAN+rVV10": [5.3, 6.8, 7.7, 8.5], "rev-vdW-DF2": [5.5, 6.9, 7.9, 8.6], "optB88-vdW": [5.2, 6.7, 7.7, 8.4], "spread": [0.3, 0.2, 0.2, 0.2]}}, "log10_rate_per_site_per_second_if_it_were_the_only_reaction": {"r²SCAN+rVV10": [-7.3, -7.9, -8.4, -8.7], "rev-vdW-DF2": [-9.1, -9.4, -9.6, -9.8], "optB88-vdW": [-9.9, -10.1, -10.2, -10.3], "spread": [2.6, 2.2, 1.8, 1.6]}}]}, "run_times": ["placing of the adsorbate's starts, by geometry alone: 2 s on 4 vCPUs (Intel Xeon).", "relaxations with a learned potential, and not DFT, 2 runs (74 atoms): 3 to 11 s each on one shared H100.", "anneals by molecular dynamics, and relaxations with a learned potential, and not DFT, 3 runs (74 atoms): 30 to 57 s each on one shared H100.", "search for poses with the learned potential PET-MAD-S 1.6.0 and D3 (74 atoms): 418 s on 16 vCPUs (AMD EPYC).", "r²SCAN+rVV10 relaxation, with the learned potential PET-MAD choosing the steps, 10 runs (72 to 74 atoms): 102 to 537 s each on 16 vCPUs (AMD EPYC, Intel Xeon).", "r²SCAN+rVV10 single point, with a search for lower electronic states, 11 runs (72 to 74 atoms): 493 to 1,842 s each on 16 vCPUs (AMD EPYC, Intel Xeon).", "r²SCAN+rVV10 relaxation of a molecule in the DFT code, with the learned potential PET-MAD choosing the steps (2 atoms): 13 s on 8 vCPUs (AMD EPYC).", "r²SCAN+rVV10 single point of a molecule in the DFT code, with a search for lower electronic states (2 atoms): 18 s on 8 vCPUs (AMD EPYC).", "search for the step's paths with the learned potential PET-MAD and D3(BJ), 2 runs (74 atoms): 608 to 1,331 s each on 16 vCPUs (AMD EPYC).", "r²SCAN+rVV10 search for saddles and their ends in the DFT code, with the learned potential PET-MAD choosing the steps, 2 runs (74 atoms): 1,799 to 3,428 s each on 32 vCPUs (Intel Xeon).", "rev-vdW-DF2 single point of a molecule in the DFT code, with a search for lower electronic states (2 atoms): 10 s on 8 vCPUs (AMD EPYC).", "optB88-vdW single point of a molecule in the DFT code, with a search for lower electronic states (2 atoms): 10 s on 8 vCPUs (AMD EPYC).", "RPBE single point of a molecule in the DFT code, with a search for lower electronic states (2 atoms): 6 s on 8 vCPUs (AMD EPYC).", "rev-vdW-DF2 single point, with a search for lower electronic states, 2 runs (72 to 74 atoms): 742 to 950 s each on 16 vCPUs (Intel Xeon).", "optB88-vdW single point, with a search for lower electronic states, 2 runs (72 to 74 atoms): 293 to 622 s each on 16 vCPUs (AMD EPYC).", "RPBE single point, with a search for lower electronic states, 2 runs (72 to 74 atoms): 840 to 1,417 s each on 16 vCPUs (Intel Xeon).", "rev-vdW-DF2 single points on 3 structures in the DFT code, with a search for lower electronic states, 2 runs (74 atoms): 721 to 4,090 s each on 16 vCPUs (AMD EPYC, Intel Xeon).", "optB88-vdW single points on 3 structures in the DFT code, with a search for lower electronic states, 2 runs (74 atoms): 792 to 2,457 s each on 16 vCPUs (AMD EPYC, Intel Xeon).", "RPBE single points on 3 structures in the DFT code, with a search for lower electronic states, 2 runs (74 atoms): 650 to 1,244 s each on 16 vCPUs (AMD EPYC, Intel Xeon).", "r²SCAN+rVV10 force constants by finite differences in the DFT code, 3 runs (74 atoms): 807 to 1,810 s each on 16 vCPUs (Intel Xeon).", "r²SCAN+rVV10 force constants by finite differences in the DFT code (2 atoms): 25 s on 8 vCPUs (AMD EPYC)."]}